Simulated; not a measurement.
{"formula": "ZnAuF5", "space_group": "P-1", "property": "large polarons", "method": {"name": "r²SCAN, by Fröhlich's model and Feynman's solution of it, from the band masses, the Born charges and the vibrations at Γ", "program": "dft", "known_error": "In our tests on six simple semiconductors and halides, the electrons' coupling lay within 20% of the value that follows from measurements in five (listed by Devreese, arXiv:cond-mat/0004497) and was half of it in CuCl (whose measured phonon we took from memory), and holes, edges of d or f bands and compounds of Pb, Bi or Po weren't tested."}, "notes": ["Spin–orbit coupling is left out. Where an edge is made of the levels of Au, other than s levels, it can change that carrier's mass severalfold, and the other values change with the mass.", "Masses are in electron masses, at the polar phonons' energy from each band edge, and α is the Fröhlich coupling. The model leaves out short-range forces, which can trap a carrier whatever its α.", "Here k is in the reciprocal vectors of the cell that is given.", "The remaining notes are on the crystal's structure and ground state.", "In our tests on compounds of Rh, Ir, Pd, Pt or Au with oxygen or a halogen, the gap in r²SCAN was typically 30 to 50% narrower than HSE06's, which may itself be too wide."], "values": {"electron_frohlich_coupling": 6.62, "electron_polaron_binding_meV": null, "electron_polaron_mass_m_e": null, "hole_frohlich_coupling": 5.21, "hole_polaron_binding_meV": 221, "hole_polaron_mass_m_e": null, "mean_longitudinal_polar_phonon_meV": 39}, "structure": {"cell": {"a": 3.826, "b": 4.987, "c": 5.479, "alpha": 91.11, "beta": 98.07, "gamma": 109.31}, "sites": [["Zn", "1a", 0, 0, 0], ["Au", "1g", 0, 0.5, 0.5], ["F", "1d", 0.5, 0, 0], ["F", "2i", 0.1414, 0.3699, 0.8165], ["F", "2i", 0.1875, 0.2345, 0.3429]], "relaxed_in": "r²SCAN", "starting_structure": "a calculated one, made by putting other elements into a structure from the Materials Project or the Crystallography Open Database and relaxing it with the learned potential PET-OMat"}, "ground_state": {"method": "r²SCAN", "program": "dft", "energy_above_hull_meV_per_atom": 11, "magnetic_order": "none"}, "notes_on_the_results": {"notes": ["ε∞ is 2.90 and ε₀ is 5.84, and 1/ε∞ − 1/ε₀, as a mean over directions, is 0.172. The longitudinal polar modes that screen most lie between 24 and 79 meV. One mean stands for them only roughly.", "Electrons, at the zone-boundary point k = (0, 0.5, −0.5): the conductivity mass is 3.1, and α uses ⟨√m⟩² = 3.8. Summed over the polar modes, α is 6.62, and with a mean phonon of 39 meV the length √(ħ/2mω) is 5.1 Å. The polaron is bound by 293 meV, and its mass is 110. With the band's anisotropy, the coupling is taken to add to the polaron's mass as α = 8.16 would in a round band. By direction and band, the masses run from about 1.7 to 21 or more, so one mass stands for them only roughly. The polaron's binding and mass count as no value, since so strongly coupled a carrier may well trap itself and hop, which a large polaron's model doesn't describe. Another valley at the zone-boundary point k = (0.5, 0, −0.5), 0.10 eV further from the gap, is left out.", "Holes, at the zone-boundary point k = (0.5, 0, 0): the conductivity mass is 2.0, and α uses ⟨√m⟩² = 2.4. Summed over the polar modes, α is 5.21, and with a mean phonon of 39 meV the length √(ħ/2mω) is 6.3 Å. The polaron is bound by 221 meV, and its mass is 17. With the band's anisotropy, the coupling is taken to add to the polaron's mass as α = 6.37 would in a round band. By direction and band, the masses run from about 0.93 to 7.0 or more, so one mass stands for them only roughly. The polaron's mass counts as no value, since at so strong a coupling it rises steeply with any error in α, and the carrier may trap itself. Another valley at the zone-boundary point k = (−0.5, 0.5, 0.5), 0.06 eV further from the gap, is left out."]}, "run_times": {"this_property": ["r²SCAN DFPT Γ-point phonons, permittivity and Born charges with their ground state (7 atoms, 168 k-points, further k-points of its own for the field's response): 34 s on 16 vCPUs (AMD EPYC).", "r²SCAN single point with band energies, 7 runs (7 atoms, 90 k-points): from 3 s (bands at 7 k-points) to 13 s (bands at 189 k-points) on 4 vCPUs, summing to 48 s.", "Together these used 12 vCPU-minutes."]}}